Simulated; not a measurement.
{"formula": "NdCoIn5", "space_group": "P4/mmm", "property": "Bader charges", "method": {"name": "r²SCAN, with Bader's analysis of the density", "program": "our DFT code", "known_error": "In our tests on ten compounds of lanthanides with 4f in the core, our DFT code's charge on the lanthanide was 0.03 to 0.08 e higher than VASP's, and no other element's differed by more."}, "notes": ["Sites are numbered by element in the order of the structure's list, and are given only where an element's atoms differ by 0.05 e or more.", "A Bader charge is not an oxidation state: in a salt it's usually smaller, and in an alloy it also counts how the atoms share the space.", "Our own script averages the atoms' charges, and gives any maximum of the density on a bond between two like atoms of a non-metal or metalloid to those atoms.", "Electrons between the atoms, as in an electride, count as an atom's unless the density has a maximum there.", "The remaining notes are on the crystal's structure and ground state.", "Nd is calculated as trivalent, with its 4f electrons held in the core, so their moment and levels are left out. Its PAW file is pslibrary's, regenerated with an added f projector that was set by agreement with VASP.", "r²SCAN puts the magnetic metals Cr, Fe and Co too low in energy beside many of their compounds, so one that has been made can seem unstable, most of all where that element is among its competing phases."], "caution": "The crystal's structure or ground state is in some doubt; see the notes after the results.", "values": {"mean_charges_e": {"Nd": 1.23, "Co": -0.48, "In": -0.15}, "charges_of_unlike_sites_e": {"In1": -0.48, "In2": -0.07}, "mean_basin_volumes_Å3": {"Nd": 20.9, "Co": 16.0, "In": 24.4}}, "structure": {"cell": {"a": 4.584, "c": 7.558}, "sites": [["Nd", "1a", 0, 0, 0], ["Co", "1b", 0, 0, 0.5], ["In", "1c", 0.5, 0.5, 0], ["In", "4i", 0, 0.5, 0.3112]], "relaxed_in": "r²SCAN", "starting_structure": "a calculated one from the Materials Project"}, "ground_state": {"method": "r²SCAN", "program": "our DFT code", "energy_above_hull_meV_per_atom": 4, "magnetic_order_without_4f_moments": "antiferromagnetic", "kind_of_order_is_decided_in_this_method": false}, "notes_on_the_results": {"notes": ["The remaining notes are on the crystal's structure and ground state.", "The magnetic order is undecided, since the lowest states are too close to rank with confidence. Only some starts reach its moments, and DFT often gives such a metal moments that the real one lacks, so this one's may not be real."]}, "run_times": {"this_property": ["Our DFT code, r²SCAN single point with Bader charges (14 atoms, 288 k-points, spin-polarised): 40 s on 16 vCPUs (AMD EPYC)."]}}